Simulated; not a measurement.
{"formula": "Ba3SrCa2Te6", "space_group": "C2/m", "property": "electric field gradients and quadrupole couplings", "method": {"name": "r²SCAN+rVV10", "program": "dft", "known_error": "In our tests on 74 crystals, 83 quadrupole couplings of various elements lay typically 10% from the measured ones, and within 25% four times in five, though small ones can be far off."}, "notes": ["The gradients are for atoms at rest. Vzz is the tensor's principal value of largest size. A coupling is the size of eQVzz/h, for the isotope's tabulated quadrupole moment Q (Stone, IAEA, INDC(NDS)-0833, 2021). A site's number counts its element's sites in the structure's order.", "Spin–orbit coupling is left out, which can move the gradients at and beside Te. In our tests it moved some heavy elements' by next to nothing, and Bi's in Bi₂Se₃ by over half.", "The remaining notes are on the crystal's structure and ground state.", "The gap in r²SCAN+rVV10 is typically 20 to 30% too narrow, by our tests.", "With spin–orbit coupling a gap in r²SCAN+rVV10 is usually too narrow, so it needn't be nearer the real one than the gap without."], "structure": {"cell": {"a": 20.774, "b": 4.76, "c": 9.539, "beta": 103.43}, "sites": [["Ba", "2a", 0, 0, 0], ["Ba", "4i", 0.3341, 0, 0.6678], ["Sr", "2c", 0, 0, 0.5], ["Ca", "4i", 0.3321, 0, 0.165], ["Te", "4i", 0.1645, 0, 0.5994], ["Te", "4i", 0.1722, 0, 0.0693], ["Te", "4i", 0.4934, 0, 0.2552]], "relaxed_in": "r²SCAN+rVV10", "starting_structure": "a calculated one from the Alexandria database"}, "values": {"sites": {"Ba1": {"Vzz_1e21_V_per_m2": 2.45, "asymmetry": 0.71, "Vzz_axis": "at 77° to its shortest bond (to Te)", "isotope": "137Ba", "quadrupole_coupling_size_MHz": 14.0, "highest_NQR_line_MHz": 7.55}, "Ba2": {"Vzz_1e21_V_per_m2": -1.7, "asymmetry": 0.63, "Vzz_axis": "at 36° to its shortest bond (to Te)", "isotope": "137Ba", "quadrupole_coupling_size_MHz": 9.71, "highest_NQR_line_MHz": 5.16}, "Sr": {"Vzz_1e21_V_per_m2": 0.9, "asymmetry": 0.31, "isotope": "87Sr", "quadrupole_coupling_size_MHz": 6.66, "highest_NQR_line_MHz": 1.1}, "Ca": {"Vzz_1e21_V_per_m2": 0.3, "asymmetry": 0.05, "isotope": "43Ca", "quadrupole_coupling_size_MHz": 0.296, "highest_NQR_line_MHz": 0.063}, "Te1": {"Vzz_1e21_V_per_m2": -3.08, "asymmetry": 0.31}, "Te2": {"Vzz_1e21_V_per_m2": 0.61, "asymmetry": 0.74}, "Te3": {"Vzz_1e21_V_per_m2": 3.28, "asymmetry": 0.06}}}, "ground_state": {"method": "r²SCAN+rVV10", "program": "dft", "energy_above_hull_meV_per_atom": 23, "magnetic_order": "none"}, "run_times": {"this_property": ["r²SCAN+rVV10 single point with electric field gradients (12 atoms, 96 k-points): 12 s on 16 vCPUs (AMD EPYC)."]}}